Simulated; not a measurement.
{"formula": "SrAg10Ga2", "space_group": "Fmmm", "property": "orbital make-up of the electronic states", "method": {"name": "r²SCAN, with Löwdin's projections of the states", "program": "our DFT code", "known_error": "In our tests on 61 crystals, our DFT code and VASP agreed within 0.05 eV on a centre and 1 point on a share nine times in ten, but another choice of orbitals often changes a share by 10 to 60% of itself, and typically moves a centre by 0.1 eV, or by 0.3 for an early metal's d and 0.7 for a metal's p."}, "notes": ["Our DFT code projects the states on free atoms' orbitals, made orthogonal by Löwdin's method, and our own script averages over energy, so counts and shares are approximate.", "A shell's centre is the mean energy of the middle 80% of its filled states, over all its element's atoms, and its marks are the means around their 10% and 90% points. Its count includes its share of the bonds, so a formally empty shell has one too.", "Energies are from the Fermi level, and states are counted down to −12 eV, or −17 for Ga 4s and Ga 4p. A shell may have gaps between its marks, so its centre is a mean and needn't be a level. Weight in a distant band can pull a mark far out, and the centre too.", "Densities of states are of both spins, and are converged to about 5%, except beside narrow peaks and in dips. Those at the Fermi level are averaged over about 0.1 eV, so beside a steep edge they take in its tail.", "The empty d shell of Sr is projected on for the shares, and not for the counts.", "The d shell of Sr is wide enough to take in part of the neighbours' states, so its weight at the Fermi level can be too high."], "caution": "Some of these results are doubtful; see the notes after them.", "structure": {"cell": {"a": 5.372, "b": 13.314, "c": 13.692}, "sites": [["Sr", "4a", 0, 0, 0], ["Ag", "8e", 0.25, 0.25, 0], ["Ag", "16m", 0, 0.1089, 0.3861], ["Ag", "16m", 0, 0.1755, 0.177], ["Ga", "8d", 0.25, 0, 0.25]], "relaxed_in": "r²SCAN", "starting_structure": "a calculated one from the Alexandria database"}, "values": {"filled_shells": {"Ag 4d": {"electrons_per_atom": 9.9, "centre_eV": -4.97, "lower_mark_eV": -6.2, "upper_mark_eV": -3.8}, "Ga 4s": {"electrons_per_atom": 1.3, "centre_eV": -6.72, "lower_mark_eV": -9.5, "upper_mark_eV": -1.5}, "Ga 4p": {"electrons_per_atom": 2.7, "centre_eV": -3.48, "lower_mark_eV": -7.3, "upper_mark_eV": -0.6}}, "states_at_the_fermi_level_per_eV_per_atom": 0.29, "mean_states_per_eV_per_atom_in_ranges_from_the_fermi_level": {"−1.5 to 0 eV": 0.28, "−0.3 to 0 eV": 0.27, "0 to 0.3 eV": 0.31, "0 to 1.5 eV": 0.33}, "shares_at_the_fermi_level_percent": {"Ga 4p": 23, "Ag 4d": 11, "Sr 4d": 11, "Ga 4s": 4, "the rest": 51}, "states_at_the_fermi_level_per_eV_per_atom_of_its_element": {"Sr 4d": 0.41, "Ag 4d": 0.042, "Ga 4s": 0.068, "Ga 4p": 0.43}}, "ground_state": {"method": "r²SCAN", "program": "our DFT code", "energy_above_hull_meV_per_atom": 44, "magnetic_order": "none"}, "notes_on_the_results": {"notes": ["Within 1.5 eV of the Fermi level the density of states, per eV and atom and averaged over about 0.1 eV, is highest (0.37) at +0.80 eV. Within 1.5 eV of the Fermi level it is lowest (0.25) at −1.30 eV.", "The rest of the states lies in shells that aren't named, such as most elements' outer s, or in no orbital, as between the atoms. At the Fermi level it is so large that the named shells are a poor description. Most metals' empty p shells aren't projected on, so their neighbours' counts and shares take in part of that weight."]}, "run_times": {"this_property": ["Our DFT code, r²SCAN single point with density of states, 2 runs (13 atoms, 8×8×8 k-mesh, 14×14×14 k-mesh for the density of states): 94 s to 2.0 min each on 16 vCPUs.", "Of these, the runs added for the analysis of the shells (methods run: r²SCAN) used 25 vCPU-minutes.", "Of these, the runs added for the analysis of the Fermi level (methods run: r²SCAN) used 32 vCPU-minutes.", "A calculation may also rest on runs that weren't added for it."]}}